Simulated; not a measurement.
{"formula": "HfTiZn", "space_group": "I4mm", "property": "Bader charges", "method": {"name": "r²SCAN, with Bader's analysis of the density", "program": "our DFT code", "known_error": "In our tests on over 100 crystals, our DFT code's and VASP's mean charges of an element differed by 0.01 e in the median, and by about 0.3 e at most, in perchlorates, where our DFT code's match a calculation with all the electrons."}, "notes": ["A Bader charge is not an oxidation state: in a salt it's usually smaller, and in an alloy it also counts how the atoms share the space.", "Our own script averages the atoms' charges, and gives any maximum of the density on a bond between two like atoms of a non-metal or metalloid to those atoms.", "Electrons between the atoms, as in an electride, count as an atom's unless the density has a maximum there.", "The values leave out spin–orbit coupling."], "caution": "The crystal's structure or ground state is in some doubt; see the notes after the results.", "structure": {"cell": {"a": 3.145, "c": 10.804}, "sites": [["Hf", "2a", 0, 0, 0], ["Ti", "2a", 0, 0, 0.3213], ["Zn", "2a", 0, 0, 0.6731]], "relaxed_in": "r²SCAN", "starting_structure": "a calculated one from the Open Quantum Materials Database"}, "values": {"mean_charges_e": {"Hf": 0.27, "Ti": 0.88, "Zn": -1.14}, "mean_basin_volumes_Å3": {"Hf": 20.3, "Ti": 13.2, "Zn": 20.0}}, "ground_state": {"method": "r²SCAN", "program": "our DFT code", "energy_above_hull_meV_per_atom": 15, "magnetic_order": "none"}, "notes_on_the_results": {"notes": ["The remaining notes are on the crystal's structure and ground state.", "Another structure of this formula, one from OQMD in space group P4/nmm, lies 6 meV per atom below the crystal."]}, "run_times": {"this_property": ["Our DFT code, r²SCAN single point with Bader charges (3 atoms, 3,969 k-points): 25 s on 4 vCPUs (AMD EPYC)."]}}